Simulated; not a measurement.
{"formula": "La2O3", "space_group": "P-3m1", "property": "shifts of the vibrations at Γ with pressure", "method": {"name": "harmonic modes at Γ, from force constants by perturbation theory in r²SCAN, in cells with 2% less and more volume, with the shape and atoms relaxed", "program": "The DFT code, with our own scripts for the modes and their slopes", "known_error": "In our tests on 14 insulators without moments, half of 62 measured slopes, all under 10 cm⁻¹ per GPa, were met within 0.4, and nine in ten within 1.1."}, "notes": ["A Grüneisen parameter is −d ln ν/d ln V, and a slope is that times the frequency over the bulk modulus, both at zero pressure and 0 K.", "In our tests, two codes' Grüneisen parameters differed by up to 0.15 for lines above 170 cm⁻¹, and mostly by up to 0.4 for those from 90 to 150, and none under 90 was compared. For a line near 90 cm⁻¹ that pressure softens fast, they were −5.9 and −4.4.", "Polar modes are taken at their transverse frequencies.", "The remaining notes are on the crystal's structure and ground state.", "The gap in r²SCAN is typically 20 to 30% too narrow, by our tests."], "values": {"highest_mode_slope_cm-1_per_GPa": 3.4, "highest_mode_gruneisen_parameter": 0.89, "least_gruneisen_parameter_of_modes_from_50_cm-1": 0.62, "modes": [{"frequency_cm-1": 102, "symmetry": "Eg", "allowed_in": "Raman", "gruneisen_parameter": 1.7, "slope_cm-1_per_GPa": 1.5, "kinetic_energy_and_motion": "La 98%"}, {"frequency_cm-1": 186, "symmetry": "Eu", "allowed_in": "infrared", "gruneisen_parameter": 4.56, "slope_cm-1_per_GPa": 7.3, "kinetic_energy_and_motion": "O 91%; stretches La–O"}, {"frequency_cm-1": 189, "symmetry": "A1g", "allowed_in": "Raman", "gruneisen_parameter": 1.78, "slope_cm-1_per_GPa": 2.9, "kinetic_energy_and_motion": "La 94%"}, {"frequency_cm-1": 190, "symmetry": "A2u", "allowed_in": "infrared", "gruneisen_parameter": 3.25, "slope_cm-1_per_GPa": 5.3, "kinetic_energy_and_motion": "O 86%; stretches La–O"}, {"frequency_cm-1": 358, "symmetry": "Eu", "allowed_in": "infrared", "gruneisen_parameter": 1.5, "slope_cm-1_per_GPa": 4.6, "kinetic_energy_and_motion": "O 95%"}, {"frequency_cm-1": 391, "symmetry": "Eg", "allowed_in": "Raman", "gruneisen_parameter": 1.21, "slope_cm-1_per_GPa": 4.1, "kinetic_energy_and_motion": "O 98%"}, {"frequency_cm-1": 392, "symmetry": "A1g", "allowed_in": "Raman", "gruneisen_parameter": 0.62, "slope_cm-1_per_GPa": 2.1, "kinetic_energy_and_motion": "O 94%"}, {"frequency_cm-1": 441, "symmetry": "A2u", "allowed_in": "infrared", "gruneisen_parameter": 0.89, "slope_cm-1_per_GPa": 3.4, "kinetic_energy_and_motion": "O 99%"}], "bulk_modulus_GPa": 116, "percent_change_of_axes_for_1_percent_of_volume": {"a": 0.18, "c": 0.64}}, "measured": ["Measured: bulk modulus 113 GPa (powder, high-pressure equation of state).", "Measured: bulk modulus 102 GPa (powder, high-pressure X-ray diffraction).", "Measured: bulk modulus 113 GPa (A-type hexagonal)."], "structure": {"cell": {"a": 3.935, "c": 6.126}, "sites": [["La", "2d", "1/3", "2/3", 0.2461], ["O", "1a", 0, 0, 0], ["O", "2d", "1/3", "2/3", 0.6461]], "relaxed_in": "r²SCAN", "starting_structure": "a calculated one from the Materials Project"}, "ground_state": {"method": "r²SCAN", "program": "dft", "energy_above_hull_meV_per_atom": 0, "magnetic_order": "none"}, "notes_on_the_results": {"notes": ["A separate calculation of its harmonic spectrum, by frozen waves, found no imaginary mode at its own wavevectors."]}, "run_times": {"this_property": ["r²SCAN relaxation in a fixed cell, 7 runs (5 atoms, 450 k-points): from 5 s (1 step) to 18 s (3 steps) on 4 vCPUs (AMD EPYC), summing to 70 s.", "r²SCAN DFPT Γ-point phonons with their ground state, 3 runs (5 atoms, 144 k-points): 47 s each on 4 vCPUs (Intel Xeon), summing to 2.4 min.", "Together these used 14 vCPU-minutes."]}}